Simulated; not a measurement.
{"fragment": "HCOO", "formula": "CHO2", "covered_by": "CH3*, 6 in the cell, or 5.9 a nm²", "face": "Ru(0001)", "about": "Part of a network of reactions for the thermal atomic layer deposition of Ru on itself. The slab was cut from the crystal at rev-vdW-DF2's lattice (a = 2.711, c = 4.276 Å), and is 6.4 Å thick, with its lowest 50% of atoms held. In rev-vdW-DF2's tests of this slab with Cl, CO and an adatom, a finer k-mesh than the energies' moved an energy of adsorption by up to 0.01 eV (0.5%), a wider cell (where the site was the same) by 0.01 eV (0.6%), and more held layers by 0.07 eV (3.3%), where the percentages are of those energies' mean size.", "method": "Plane-wave PAW DFT in our DFT code. rev-vdW-DF2 made the structures and vibrations, from starts that learned potentials proposed, and r²SCAN+rVV10, optB88-vdW and RPBE are single points on those structures. optB88-vdW is close kin to rev-vdW-DF2, so their agreement shows little. RPBE has no dispersion, so it binds large fragments too weakly, to the slab and to each other. A star marks what is adsorbed. Energies are electronic, with no zero-point energy unless they say so. PET-MAD ran with D3 dispersion. The slab is Ru64, with its lowest 32 atoms held, in a cell of 1.02 nm² by 22.5 Å, with a dipole correction. Its k-mesh is 2×2 shifted for structures and 3×3 shifted for energies, which are extrapolated from a Gaussian smearing of 0.2 eV. Each energy had a search for lower electronic states. rev-vdW-DF2's also tested for a magnet, and the other methods have spin only where it found one. In a bond or a structure the slab's atoms are marked (s) and the layer's (l), and z is from the slab's highest atom under the layer alone. Atoms count as bonded within 1.22 times the sum of their covalent radii plus 0.1 Å, and hollows of different stacking aren't told apart. Wavenumbers are with the slab held still, so by the reduced mass the stretch of a bond to one of its atoms is too low, by up to about half where that atom is much the lighter. The layer is held still too, so the stretch of a heavy atom's bond to one of its light atoms can be several times too low. The layer's copies are spectators, and whatever the equation names is added to them. Every structure has that same count, which stay whole on the slab but are arranged anew, and its energy is taken against the layer alone, as its own search arranged it, which needn't be the lowest way. What is added can squeeze the spectators into the rest of a small cell, which can cost more than on a wide face at this coverage. Only a metal atom that is added, bare or in a complex, may bond to spectators, and not if one of its ligands is their like. Any other bond to one counts as another species, and so as another step. Whether such a layer would form, or last at a process's temperature, isn't tested here.", "the_layer_alone_in_rev-vdW-DF2": {"copies_by_their_bonds": {"C to 3 Ru": 4, "C to 2 Ru": 2}}, "known_errors": ["Against 9 binding energies of H, O and small molecules on Ru, Rh and Ir, derived from measurements, the mean absolute error was 0.33 eV (29% of the mean size) in rev-vdW-DF2, 0.49 (43%) in r²SCAN+rVV10, 0.33 (29%) in optB88-vdW and 0.29 (25%) in RPBE. In rev-vdW-DF2, all of them were too strong. RPBE's error is mostly that of NH₃ and two alkanes, which it binds too weakly or not at all. In rev-vdW-DF2, 7 differences between them of over 0.2 eV (0.61 on average) were 25% off, and 100% had the right sign. So rev-vdW-DF2 missed our pass mark (0.2 eV and 25%, with differences under 50% off and 85% right in sign). Trends between faces are barely tested. No measured case had a halogen, a precursor or a large ligand, or was on Mo or a compound.", "That check is of clean faces. Among spectators only two values were checked, water's binding among O on Ru and CO's barrier to burning among O on Rh (with 0.44 of a layer, against the measured 0.5), and the mean absolute error was 0.18 eV (20% of the mean size) in rev-vdW-DF2, 0.33 (37%) in r²SCAN+rVV10, 0.18 (21%) in optB88-vdW and 0.27 (30%) in RPBE. These are too few for a pass.", "A lower arrangement may exist. A fragment that is no step's reactant has seldom had such a start.", "Of 161 random states and tops on covered faces, a search twice as long from another seed found one lower by over 0.1 eV for 29 (18%), by 1.12 eV at most, and only a higher one for 25. It found one for 1 of the 2 that had none.", "In 14 random cases with no spin in the narrower cells, VASP's r²SCAN+rVV10 gave the saddles' heights over their two ends within 0.008 eV of this program's on average (1.0% of their mean size), and 0.04 eV at worst."], "search": "The learned potential PET-MAD relaxed 72 starts, and then 32 changes to the lowest. Another learned potential relaxed the lowest again. DFT relaxed 4 of the proposed structures.", "reaction": "2 H2O(g) + CH4(g) → HCOO* + 3.5 H2(g)", "its_energy_eV": {"covered": {"rev-vdW-DF2": 0.5, "r²SCAN+rVV10": 0.61, "optB88-vdW": 0.22, "RPBE": 1.5, "range": "1.28 eV, 181% of their mean size (0.39 eV without RPBE)", "signs": "agree"}, "clean": {"rev-vdW-DF2": 0.67, "r²SCAN+rVV10": 0.73, "optB88-vdW": 0.54, "RPBE": 1.57}}, "rise_from_the_clean_face_eV": {"rev-vdW-DF2": -0.18, "r²SCAN+rVV10": -0.12, "optB88-vdW": -0.32, "RPBE": -0.07, "range": "0.25 eV, 145% of their mean size (0.20 eV without RPBE)", "signs": "agree"}, "in_rev-vdW-DF2": {"bonded": "O to 1 Ru (×2)", "bonded_on_the_clean_face": "O to 1 Ru (×2)", "bonds_to_the_slab_Å": {"O1–Ru(s)": [2.13], "O4–Ru(s)": [2.14]}, "own_bonds_Å": {"O1–C2": 1.27, "C2–H3": 1.11, "C2–O4": 1.27}, "bader_charge_e": -0.64, "bader_charges_e": {"O1": -1.13, "C2": 1.56, "H3": 0.06, "O4": -1.13}, "work_function_eV": {"the_layer_alone": 3.84, "with_it": 4.06}, "wavenumbers_cm-1": "129 142 167 294 324 331 743 953 1294 1325 1504 2924", "to_the_nearest_spectators_Å": ["O4–H(l) 2.33", "C2–H(l) 2.66", "C2–H(l) 3.01"], "structure_Å": "O1 0.00 0.00 2.11; C2 0.66 -0.92 2.67; H3 0.70 -0.91 3.78; O4 1.30 -1.86 2.10; Ru(s) -0.05 0.16 -0.01; Ru(s) 1.30 -2.14 -0.02; H(l) -0.04 -3.71 2.56; H(l) 2.65 0.75 2.08; H(l) -1.89 -2.41 2.10"}, "run_times": ["a search for a fragment's layers with the learned potential PET-MAD (120 atoms): 2,572 s on 16 vCPUs (AMD EPYC).", "anneals by molecular dynamics, and relaxations with a learned potential, and not DFT (88 atoms): 100 s on one shared H100.", "relaxations with a learned potential, and not DFT, 2 runs (88 to 92 atoms): 2 to 3 s each on one shared H100.", "rev-vdW-DF2 relaxation of a slab in our DFT code, 8 runs (88 to 92 atoms): 51 to 322 s each on 16 vCPUs (AMD EPYC, Intel Xeon).", "rev-vdW-DF2 single point on a slab in our DFT code, with a search for lower electronic states, 3 runs (88 to 92 atoms): 33 to 227 s each on 16 vCPUs (AMD EPYC).", "a search for a fragment's poses with the learned potential PET-MAD (68 atoms): 210 s on 16 vCPUs (AMD EPYC).", "a search for a fragment's poses among spectators with the learned potential PET-MAD (92 atoms): 351 s on 16 vCPUs (Intel Xeon).", "r²SCAN+rVV10 single point on a slab in our DFT code, with a search for lower electronic states, 2 runs (88 to 92 atoms): 124 to 330 s each on 16 vCPUs (AMD EPYC, Intel Xeon).", "optB88-vdW single point on a slab in our DFT code, with a search for lower electronic states, 2 runs (88 to 92 atoms): 43 to 76 s each on 16 vCPUs (AMD EPYC).", "RPBE single point on a slab in our DFT code, with a search for lower electronic states, 2 runs (88 to 92 atoms): 45 to 61 s each on 16 vCPUs (AMD EPYC, Intel Xeon).", "rev-vdW-DF2 force constants of an adsorbate by finite differences in our DFT code (92 atoms): 949 s on 16 vCPUs (Intel Xeon)."]}